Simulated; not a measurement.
{"material": "amorphous Al₅₀Si₂₀Hf₁₈La₁₂ oxide", "family": "amorphous high-κ oxides", "design": {"base": "Al", "second": "La", "second_percent": 12, "third": "Hf", "third_percent": 18, "fourth": "Si", "fourth_percent": 20, "nitrogen": 0}, "nominal_atomic_percent": {"Al": 18.59, "Hf": 6.69, "La": 4.46, "O": 62.83, "Si": 7.43}, "method": "One cell of this glass, which learned potentials quenched from the melt and DFT then relaxed. One cell's values scatter about the glass's. Springs kept the hot anions from pairing. So fast a quench leaves more disorder than a real glass has, and the composition may really crystallise or unmix. VASP then calculated the cells in r²SCAN+rVV10 at one k-point, without spin. A cell counts as relaxed if no force is over 0.15 eV/Å. A learned potential proposes how the ions follow a strain or a field, and directions in which it slides are pinned. That can leave one cell's modulus a fifth too high. The moduli are Voigt's averages, an upper bound. Neighbours are counted within 1.32 times the cation's usual distance to its three nearest anions, and their means are over the cations. The mean bond length averages each kind of bond's median. The formation energy is from the elements' crystals and molecules, whose runs had their own cutoff and k-meshes, with no correction. The electrons' responses are plain r²SCAN's. The spectrum is of independent electrons on a finer mesh, with the empty bands raised by HSE06's shift. Tauc's line is fitted where α is 30,000 to 200,000 per cm, and no gap is given where it ends well below the cells' lowest transitions. The index is at 633 nm, from ε∞ in a finite field, with that spectrum's dispersion.", "check_against_measurements": {"summary": "Against measurements on dense films and bulk glasses of oxides and oxynitrides, this method's mean error, and its root-mean-square error in a change, were: density 1% low and 5% (45 cases); Young's modulus 18% low and 21% (29 cases); index 1% high and 3% (34 cases); dielectric constant κ 3% low and 37% (76 cases); Tauc gap 13% low and 23% (31 cases, and 1 with no value). Over amorphous materials of all sorts, they were 1% high and 2% for 50 bond lengths, and 1% high and 13% for 53 coordination numbers. No formation energy or thermal conductivity was compared.", "properties": {"density": {"bar": "met", "least_change_taken_as_resolved": "12%"}, "Young's modulus": {"bar": "missed, with an error in a change of 21% (23% among films), against a bar of 11% and 64% for predicting no change", "least_change_taken_as_resolved": "26%"}, "refractive index": {"bar": "missed, with an error in a change of 4.1% among films, against a bar of 3.5% and 19% for predicting no change", "least_change_taken_as_resolved": "7%"}, "dielectric constant κ": {"bar": "missed, with an error in a change of 37% (45% among films), against a bar of 15% and 90% for predicting no change", "least_change_taken_as_resolved": "57%"}, "Tauc gap": {"bar": "missed, with an error in a change of 23%, against a bar of 9% and 39% for predicting no change", "least_change_taken_as_resolved": "26%"}, "mean bond length": {"bar": "missed, with an error in a change of 2.7% among films, against a bar of 2% and 22% for predicting no change", "least_change_taken_as_resolved": "4%"}, "mean coordination number": {"bar": "missed, with an error in a change of 13% (15% among films), against a bar of 10% and 69% for predicting no change", "least_change_taken_as_resolved": "17%"}}}, "atoms_in_the_cell": {"Al": 18, "Hf": 7, "La": 4, "O": 61, "Si": 7}, "density_g_per_cm3": 4.954, "youngs_modulus_gpa": 109.888, "mean_coordination": 5.278, "mean_bond_length_angstrom": 1.991, "formation_energy_ev_per_atom": -3.325, "static_dielectric_constant": 12.146, "refractive_index": 1.797, "tauc_gap_ev": 6.068, "bulk_modulus_gpa": 73.181, "shear_modulus_gpa": 43.965, "electronic_dielectric_constant": 3.171, "hse06_gap_between_levels_at_gamma_ev": 5.7, "failures": [], "structure_from_the_learned_potential": {"cubic_cell_side_angstrom": 10.534, "positions_angstrom": {"Al": [[8.761, 6.757, 10.25], [6.425, 1.328, 8.947], [9.989, 3.568, 6.926], [4.788, 7.592, 4.517], [10.32, 10.013, 3.325], [7.511, 4.197, 1.345], [0.382, 2.388, 1.778], [7.633, 8.232, 2.089], [5.529, 2.474, 1.197], [7.017, 5.932, 3.463], [0.807, 3.147, 9.716], [4.677, 2.194, 6.29], [8.624, 1.052, 6.696], [5.367, 4.984, 6.062], [2.476, 7.698, 6.484], [1.857, 7.704, 3.583], [3.858, 3.373, 3.5], [0.724, 9.77, 6.089]], "Hf": [[4.676, 7.021, 8.509], [3.973, 3.721, 9.12], [5.464, 9.82, 6.476], [8.028, 8.891, 4.88], [2.303, 4.553, 6.75], [4.57, 6.124, 1.239], [5.439, 9.659, 10.333]], "La": [[1.713, 8.339, 10.171], [8.836, 0.153, 0.349], [8.099, 2.062, 3.664], [3.223, 0.088, 3.428]], "O": [[7.398, 2.397, 1.394], [1.003, 3.232, 5.857], [6.299, 6.182, 7.166], [9.093, 2.491, 5.795], [4.596, 5.47, 9.858], [4.394, 0.698, 5.332], [9.983, 9.215, 4.939], [8.467, 5.216, 0.395], [3.41, 10.306, 0.293], [3.367, 4.774, 2.509], [7.864, 1.902, 8.045], [2.008, 4.282, 8.94], [6.328, 6.793, 2.047], [4.279, 3.748, 5.174], [8.447, 9.68, 3.018], [1.159, 4.019, 1.183], [9.93, 0.913, 2.339], [2.756, 7.373, 8.285], [8.09, 7.264, 3.712], [5.653, 6.009, 4.601], [7.438, 7.247, 9.136], [10.115, 2.388, 0.204], [10.516, 2.996, 3.443], [8.916, 6.89, 6.839], [5.062, 9.03, 8.356], [6.518, 9.393, 1.356], [1.888, 1.347, 1.632], [9.987, 0.118, 7.198], [0.833, 0.68, 4.65], [5.906, 8.959, 4.491], [8.894, 8.082, 0.852], [3.743, 2.629, 0.307], [7.687, 4.383, 3.144], [2.44, 6.372, 0.838], [1.131, 6.175, 3.054], [8.55, 4.338, 7.742], [0.284, 10.235, 9.601], [1.822, 10.505, 7.366], [5.705, 4.3, 1.26], [7.179, 8.612, 6.79], [5.596, 1.185, 10.497], [3.636, 7.69, 3.194], [6.322, 3.459, 6.417], [4.276, 8.012, 6.202], [7.477, 0.311, 5.581], [0.333, 5.225, 7.157], [4.169, 5.197, 7.417], [1.153, 9.08, 2.631], [2.441, 6.15, 5.619], [0.129, 2.373, 8.166], [6.117, 3.28, 8.962], [2.046, 8.811, 5.086], [2.481, 2.395, 3.92], [10.248, 6.894, 9.204], [4.512, 7.797, 10.519], [5.427, 1.055, 7.525], [4.861, 2.097, 2.788], [3.461, 2.81, 7.395], [1.912, 1.622, 9.494], [7.169, 10.288, 9.319], [0.709, 7.958, 7.0]], "Si": [[1.849, 5.29, 1.923], [7.257, 3.435, 7.782], [0.714, 0.7, 8.332], [10.357, 6.733, 7.584], [0.985, 2.322, 4.516], [7.498, 7.2, 7.543], [2.773, 1.271, 0.293]]}}, "structure_relaxed_by_dft": {"cubic_cell_side_angstrom": 10.51, "positions_angstrom": {"Al": [[8.747, 6.75, 10.243], [6.402, 1.342, 8.916], [9.971, 3.574, 6.899], [4.784, 7.566, 4.505], [10.288, 9.962, 3.317], [7.516, 4.168, 1.334], [0.356, 2.359, 1.761], [7.611, 8.226, 2.113], [5.511, 2.474, 1.186], [7.013, 5.902, 3.457], [0.796, 3.174, 9.71], [4.648, 2.187, 6.266], [8.607, 1.051, 6.692], [5.355, 4.968, 6.046], [2.479, 7.693, 6.471], [1.852, 7.65, 3.594], [3.85, 3.349, 3.49], [0.734, 9.762, 6.07]], "Hf": [[4.661, 6.997, 8.491], [3.947, 3.71, 9.096], [5.451, 9.802, 6.464], [8.026, 8.831, 4.915], [2.291, 4.556, 6.728], [4.563, 6.107, 1.241], [5.42, 9.637, 10.301]], "La": [[1.721, 8.32, 10.185], [8.809, 0.142, 0.328], [8.057, 2.012, 3.652], [3.209, 0.062, 3.411]], "O": [[7.384, 2.371, 1.37], [0.998, 3.236, 5.831], [6.289, 6.155, 7.158], [9.074, 2.482, 5.777], [4.583, 5.453, 9.835], [4.391, 0.698, 5.297], [9.975, 9.169, 4.933], [8.471, 5.198, 0.394], [3.413, 10.291, 0.328], [3.35, 4.741, 2.496], [7.858, 1.914, 8.037], [1.997, 4.297, 8.912], [6.323, 6.786, 2.051], [4.268, 3.739, 5.157], [8.406, 9.661, 3.057], [1.151, 3.99, 1.139], [9.893, 0.887, 2.329], [2.736, 7.342, 8.266], [8.087, 7.231, 3.715], [5.647, 5.988, 4.594], [7.418, 7.229, 9.138], [10.07, 2.369, 0.187], [10.481, 2.987, 3.414], [8.893, 6.914, 6.805], [5.029, 9.015, 8.341], [6.51, 9.381, 1.352], [1.868, 1.335, 1.635], [9.975, 0.122, 7.194], [0.797, 0.675, 4.634], [5.905, 8.926, 4.484], [8.882, 8.075, 0.872], [3.734, 2.646, 0.333], [7.672, 4.347, 3.134], [2.431, 6.344, 0.834], [1.108, 6.132, 3.046], [8.537, 4.356, 7.712], [0.324, 10.215, 9.579], [1.843, 0.015, 7.318], [5.708, 4.292, 1.259], [7.142, 8.593, 6.806], [5.568, 1.194, 10.455], [3.63, 7.651, 3.18], [6.312, 3.451, 6.393], [4.275, 7.986, 6.191], [7.459, 0.291, 5.595], [0.333, 5.239, 7.122], [4.157, 5.182, 7.395], [1.147, 9.023, 2.619], [2.436, 6.156, 5.585], [0.141, 2.385, 8.143], [6.098, 3.29, 8.938], [2.06, 8.803, 5.068], [2.473, 2.376, 3.907], [10.211, 6.893, 9.178], [4.486, 7.782, 10.503], [5.405, 1.065, 7.5], [4.861, 2.082, 2.781], [3.436, 2.81, 7.366], [1.923, 1.641, 9.474], [7.145, 10.273, 9.275], [0.719, 7.969, 6.981]], "Si": [[1.836, 5.258, 1.91], [7.246, 3.446, 7.761], [0.738, 0.723, 8.309], [10.337, 6.743, 7.557], [0.971, 2.316, 4.495], [7.477, 7.181, 7.543], [2.771, 1.282, 0.307]]}}, "run_times": ["melt and quench on the learned potential PET-MAD-S 1.6 (with VASP's single points, to correct its pressure), 6 runs (97 to 102 atoms): 3,258 to 8,862 s each on 4 vCPUs (AMD EPYC, Intel Xeon).", "r²SCAN+rVV10 relaxation in VASP, 6 runs (97 to 102 atoms): 265 to 2,814 s each on 16 vCPUs (AMD EPYC, Intel Xeon).", "r²SCAN response to a field in VASP, 4 runs (97 to 102 atoms): 993 to 1,905 s each on 16 vCPUs (AMD EPYC, Intel Xeon).", "r²SCAN+rVV10 force constants in VASP, 4 runs (97 to 102 atoms): 531 to 944 s each on 16 vCPUs (AMD EPYC).", "r²SCAN+rVV10 elastic constants in VASP, 6 runs (97 to 102 atoms): 800 to 1,554 s each on 16 vCPUs (AMD EPYC, Intel Xeon).", "HSE06 levels in VASP, 4 runs (97 to 102 atoms): 123 to 237 s each on 16 vCPUs (AMD EPYC, Intel Xeon).", "r²SCAN optical spectrum in VASP, 4 runs (97 to 102 atoms): 613 to 796 s each on 16 vCPUs (AMD EPYC)."]}